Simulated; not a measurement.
{"formula": "CsRb2Te2", "space_group": "Cmcm", "property": "Bader charges", "method": {"name": "r²SCAN+rVV10, with Bader's analysis of the density", "program": "our DFT code", "known_error": "In our tests on over 100 crystals, our DFT code's and VASP's mean charges of an element differed by 0.01 e in the median, and by about 0.3 e at most, in perchlorates, where our DFT code's match a calculation with all the electrons."}, "notes": ["Sites are numbered by element in the order of the structure's list, and are given only where an element's atoms differ by 0.05 e or more.", "A Bader charge is not an oxidation state: in a salt it's usually smaller, and in an alloy it also counts how the atoms share the space.", "Our own script averages the atoms' charges, and gives any maximum of the density on a bond between two like atoms of a non-metal or metalloid to those atoms.", "Electrons between the atoms, as in an electride, count as an atom's unless the density has a maximum there.", "The values leave out spin–orbit coupling."], "caution": "The crystal's structure or ground state is in some doubt; see the notes after the results.", "structure": {"cell": {"a": 5.527, "b": 30.32, "c": 5.757}, "sites": [["Cs", "4c", 0, 0.1404, 0.25], ["Rb", "4c", 0, 0.4439, 0.25], ["Rb", "4c", 0, 0.7485, 0.25], ["Te", "4c", 0, 0.016, 0.25], ["Te", "4c", 0, 0.3238, 0.25]], "relaxed_in": "r²SCAN+rVV10", "starting_structure": "a calculated one from the Alexandria database"}, "values": {"mean_charges_e": {"Cs": 0.75, "Rb": 0.76, "Te": -1.14}, "charges_of_unlike_sites_e": {"Rb1": 0.79, "Rb2": 0.73, "Te1": -0.78, "Te2": -1.49}, "mean_basin_volumes_Å3": {"Cs": 46.4, "Rb": 32.2, "Te": 61.8}}, "ground_state": {"method": "r²SCAN+rVV10", "program": "our DFT code", "energy_above_hull_meV_per_atom": 75, "magnetic_order": "none"}, "notes_on_the_results": {"notes": ["The basins leave out 3% of the cell, where the density is under 0.001 electrons per bohr³.", "The remaining notes are on the crystal's structure and ground state.", "The crystal's relaxation began in space group P2_1/m with 10 atoms in the primitive cell, and ended within 0.03 Å of the higher symmetry of space group Cmcm.", "The ground state's bands, in r²SCAN+rVV10, touch or overlap only slightly, and that functional can close a real gap."]}, "run_times": {"this_property": ["Our DFT code, r²SCAN+rVV10 single point with Bader charges (10 atoms, 210 k-points): 11 s on 16 vCPUs (AMD EPYC)."]}}